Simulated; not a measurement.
{"formula": "Mg2ZrZn4", "space_group": "Immm", "property": "orbital make-up of the electronic states", "method": {"name": "r²SCAN, with Löwdin's projections of the states", "program": "our DFT code", "known_error": "In our tests on 61 crystals, our DFT code and VASP agreed within 0.05 eV on a centre and 1 point on a share nine times in ten, but another choice of orbitals often changes a share by 10 to 60% of itself, and typically moves a centre by 0.1 eV, or by 0.3 for an early metal's d and 0.7 for a metal's p."}, "notes": ["Our DFT code projects the states on free atoms' orbitals, made orthogonal by Löwdin's method, and our own script averages over energy, so counts and shares are approximate.", "A shell's centre is the mean energy of the middle 80% of its filled states, over all its element's atoms, and its marks are the means around their 10% and 90% points. Its count includes its share of the bonds, so a formally empty shell has one too.", "In our tests against measurement (in arXiv:1505.05245 and arXiv:2007.11150), r²SCAN put the d states of Zn and Cd 1.6 to 3.2 eV too high.", "Energies are from the Fermi level, and states are counted down to −17 eV. A shell may have gaps between its marks, so its centre is a mean and needn't be a level. Weight in a distant band can pull a mark far out, and the centre too.", "Densities of states are of both spins, and are converged to about 5%, except beside narrow peaks and in dips. Those at the Fermi level are averaged over about 0.1 eV, so beside a steep edge they take in its tail."], "caution": "Some of these results are doubtful; see the notes after them.", "values": {"filled_shells": {"Zr 4d": {"electrons_per_atom": 3.7, "centre_eV": -1.86, "lower_mark_eV": -5.7, "upper_mark_eV": -0.3}, "Zn 3d": {"electrons_per_atom": 10.0, "centre_eV": -7.55, "lower_mark_eV": -8.0, "upper_mark_eV": -7.1}}, "states_at_the_fermi_level_per_eV_per_atom": 0.43, "mean_states_per_eV_per_atom_in_ranges_from_the_fermi_level": {"−1.5 to 0 eV": 0.46, "−0.3 to 0 eV": 0.38, "0 to 0.3 eV": 0.5, "0 to 1.5 eV": 0.37}, "shares_at_the_fermi_level_percent": {"Zr 4d": 44, "Zn 3d": 1, "the rest": 55}, "states_at_the_fermi_level_per_eV_per_atom_of_its_element": {"Zr 4d": 1.33, "Zn 3d": 0.009}}, "structure": {"cell": {"a": 3.161, "b": 4.325, "c": 17.825}, "sites": [["Mg", "4i", 0, 0, 0.3001], ["Zr", "2b", 0, 0.5, 0.5], ["Zn", "4i", 0, 0, 0.1405], ["Zn", "4j", 0.5, 0, 0.4309]], "relaxed_in": "r²SCAN", "starting_structure": "a calculated one from the Alexandria database"}, "ground_state": {"method": "r²SCAN", "program": "our DFT code", "energy_above_hull_meV_per_atom": 56, "magnetic_order": "none"}, "notes_on_the_results": {"notes": ["Within 1.5 eV of the Fermi level the density of states, per eV and atom and averaged over about 0.1 eV, is highest (0.58) at −1.15 eV. Within 1.5 eV of the Fermi level it is lowest (0.30) at +1.00 eV.", "The rest of the states lies in shells that aren't named, such as most elements' outer s, or in no orbital, as between the atoms. At the Fermi level it is so large that the named shells are a poor description. Most metals' empty p shells aren't projected on, so their neighbours' counts and shares take in part of that weight."]}, "run_times": {"this_property": ["Our DFT code, r²SCAN single point with density of states (7 atoms, 11×11×11 k-mesh, 21×21×21 k-mesh for the density of states): 38 s on 16 vCPUs (AMD EPYC)."]}}